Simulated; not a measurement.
{"formula": "K4CdV5O15Cl", "space_group": "P4", "property": "orbital make-up of the electronic states", "method": {"name": "r²SCAN, with Löwdin's projections of the states", "program": "our DFT code", "known_error": "In our tests on 61 crystals, our DFT code and VASP agreed within 0.05 eV on a centre and 1 point on a share nine times in ten, but another choice of orbitals often changes a share by 10 to 60% of itself, and typically moves a centre by 0.1 eV, or by 0.3 for an early metal's d and 0.7 for a metal's p."}, "notes": ["Our DFT code projects the states on free atoms' orbitals, made orthogonal by Löwdin's method, and our own script averages over energy, so counts and shares are approximate.", "A shell's centre is the mean energy of the middle 80% of its filled states, over all its element's atoms, and its marks are the means around their 10% and 90% points. Its count includes its share of the bonds, so a formally empty shell has one too.", "What a shell has below the lowest energy that is counted, as in the 2s bands of N, O and F, is left out, so its count can be short.", "In our tests against measurement (in arXiv:1505.05245 and arXiv:2007.11150), r²SCAN put the d states of Zn and Cd 1.6 to 3.2 eV too high.", "Energies are from the valence-band top, and states are counted down to −12 eV, or −17 for K 3p and Cd 4d. A shell may have gaps between its marks, so its centre is a mean and needn't be a level. Weight in a distant band can pull a mark far out, and the centre too.", "The shares of the highest filled and the lowest empty state are means over any states that are degenerate with them. Those within 0.3 eV can differ, since a flatter band nearby can outweigh that state.", "The rest of the states lies in shells that aren't named, such as most elements' outer s, or in no orbital, as between the atoms. Most metals' empty p shells aren't projected on, so their neighbours' counts and shares take in part of that weight.", "The remaining notes are on the crystal's structure and ground state.", "In our tests on thirteen oxides of pentavalent V, the gap in r²SCAN was from 13% narrower than the measured one to 30% wider, and more often wider."], "structure": {"cell": {"a": 9.086, "c": 5.341}, "sites": [["K", "4d", 0.1647, 0.3258, 0], ["Cd", "1a", 0, 0, 0.4142], ["V", "1b", 0.5, 0.5, 0.4506], ["V", "4d", 0.1441, 0.6158, 0.4774], ["O", "1b", 0.5, 0.5, 0.7472], ["O", "2c", 0, 0.5, 0.3564], ["O", "4d", 0.1239, 0.7879, 0.3736], ["O", "4d", 0.1435, 0.6124, 0.7836], ["O", "4d", 0.3074, 0.543, 0.3558], ["Cl", "1a", 0, 0, 0.899]], "relaxed_in": "r²SCAN", "starting_structure": "a measured one from the Crystallography Open Database"}, "values": {"filled_shells": {"K 3p": {"electrons_per_atom": 6.0, "centre_eV": -11.11, "lower_mark_eV": -11.2, "upper_mark_eV": -11.0}, "Cd 4d": {"electrons_per_atom": 10.0, "centre_eV": -5.85, "lower_mark_eV": -6.2, "upper_mark_eV": -4.2}, "V 3d": {"electrons_per_atom": 2.9, "centre_eV": -3.07, "lower_mark_eV": -4.2, "upper_mark_eV": -1.6}, "O 2p": {"electrons_per_atom": 4.8, "centre_eV": -2.03, "lower_mark_eV": -3.9, "upper_mark_eV": -0.5}, "Cl 3p": {"electrons_per_atom": 5.7, "centre_eV": -0.82, "lower_mark_eV": -2.6, "upper_mark_eV": -0.3}}, "shares_within_0.3_eV_of_the_valence_band_top_percent": {"O 2p": 84, "Cl 3p": 10, "Cd 4d": 4, "V 3d": 1, "the rest": 2}, "shares_within_0.3_eV_of_the_conduction_band_bottom_percent": {"V 3d": 80, "O 2p": 18, "the rest": 2}, "shares_of_the_highest_filled_state_percent": {"O 2p": 47, "Cl 3p": 40, "Cd 4d": 9, "V 3d": 1, "the rest": 2}, "shares_of_the_lowest_empty_state_percent": {"V 3d": 81, "O 2p": 16, "the rest": 3}}, "ground_state": {"method": "r²SCAN", "program": "our DFT code", "energy_above_hull_meV_per_atom": 0, "magnetic_order": "none"}, "notes_on_the_results": {"notes": ["The highest energy at which K 3p holds most of the states is −11.02 eV, and the next band begins 4.80 eV above that."]}, "run_times": {"this_property": ["Our DFT code, r²SCAN single point with density of states (26 atoms, 45 k-points, 396-point k-mesh for the density of states): 56 s on 16 vCPUs (AMD EPYC)."]}}